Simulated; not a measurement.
{"formula": "Rh2PtCu", "space_group": "R3m", "property": "plasma frequency and Fermi velocity", "method": {"name": "r²SCAN", "program": "The DFT code and BoltzTraP2 26.3.1", "known_error": "In our tests on 28 metals, its plasma frequencies missed the measured ones by 13% in the median and were mostly too high, most of all in the magnets Fe and FeSn, at 1.7 and 2.6 times the measured."}, "notes": ["BoltzTraP2 interpolated the bands from 1064 irreducible k-points. The sums over the Fermi surface are at 300 K, without spin–orbit coupling. The plasma frequency is Drude's, unscreened. All electrons are taken to have one mean free path λ, which isn't calculated. Correlations that make electrons heavier are left out."], "values": {"plasma_frequency_eV": 6.66, "rms_fermi_velocity_1e5_m_per_s": 4.36, "resistivity_times_mean_free_path_1e-16_ohm_m2": 5.39, "lowest_plasma_frequency_eV": 5.11, "highest_plasma_frequency_eV": 7.31, "resistivity_times_mean_free_path_along_best_axis_1e-16_ohm_m2": 4.68, "resistivity_times_mean_free_path_along_worst_axis_1e-16_ohm_m2": 7.77}, "structure": {"cell": {"a": 2.699, "c": 26.046}, "sites": [["Rh", "3a", 0, 0, 0], ["Rh", "3a", 0, 0, 0.2513], ["Pt", "3a", 0, 0, 0.496], ["Cu", "3a", 0, 0, 0.7472]], "relaxed_in": "r²SCAN", "starting_structure": "a calculated one from the Alexandria database"}, "ground_state": {"method": "r²SCAN", "program": "dft", "energy_above_hull_meV_per_atom": 73, "magnetic_order": "none"}, "notes_on_the_results": {"notes": ["The plasma frequency is 7.31 eV in the ab plane and 5.11 along c, with a root mean square of 6.66. On their own k-mesh, these sums have 1.22 states per eV and atom at the Fermi level.", "The resistivity times λ is 4.68 × 10⁻¹⁶ Ω m² in the ab plane and 7.77 along c, with a harmonic mean of 5.39."]}, "run_times": {"this_property": ["r²SCAN single point with band energies, 4 runs (4 atoms, 1,024 k-points): from 19 s (bands at 160 k-points) to 30 s (bands at 320 k-points) on 4 vCPUs (Intel Xeon), summing to 93 s.", "r²SCAN single point with band energies (4 atoms, 1,024 k-points, bands at 1,064 k-points): 14 s on 16 vCPUs (Intel Xeon).", "BoltzTraP2, band interpolation and Boltzmann transport, 3 runs (4 atoms, 9 bands): from 9 s (160 irreducible k-points) to 16 s (1,064 irreducible k-points) on 4 vCPUs (AMD EPYC), summing to 36 s.", "Together these used 12 vCPU-minutes."]}}